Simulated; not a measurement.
{"formula": "Ag3SeF8", "space_group": "C222", "property": "surface energy and work function", "of": {"face": "(0 0 1)", "termination": "half a plane of AgF2, with Ag at 1.65 Å beneath it as cut"}, "method": {"name": "r²SCAN on a slab", "program": "dft", "known_error": "In our r²SCAN tests on four faces of Fe and Ni, work functions were 0.25 to 1.0 eV too low, and Fe's mean surface energy matched measurement; other magnets' are untested."}, "notes": ["The slab was started in the crystal's magnetic order, and no other was tried at the face.", "The surface stress is rough: in our test on one face of a metal, it went from 0.8 to 1.9 N/m with the mesh and the thickness.", "The cut leaves half of one plane on each side, and a face that ends in a whole plane can have very different values.", "The cut breaks 13.1 Ag–F (2.24 to 2.45 Å) bonds per nm², for the two new faces together.", "The slab is bare and stoichiometric. A learned potential (PET-OMat) chose its cut and starting positions, from which r²SCAN relaxed it, with its middle held. A reconstruction may have been missed, and no other thickness was tried.", "The remaining notes are on the crystal's structure and ground state.", "Without a U, r²SCAN can turn an insulating oxide or halide with moments into a metal.", "r²SCAN can give a metal moments that are too large, or that the real one lacks, and can choose the wrong order."], "caution": "Some of these results are doubtful; see the notes after them.", "values": {"surface_energy_J_per_m2": null, "work_function_eV": 6.71, "tensile_surface_stress_averaged_over_directions_N_per_m": 0.2, "outer_atoms_move_out_from_slab_middle_A": {"Ag": 0.06, "F": 0.08}}, "structure": {"cell": {"a": 5.577, "b": 10.938, "c": 6.91}, "sites": [["Ag", "2a", 0, 0, 0], ["Ag", "4k", 0.25, 0.25, 0.7607], ["Se", "2d", 0, 0, 0.5], ["F", "4g", 0, 0.1954, 0], ["F", "4h", 0, 0.1817, 0.5], ["F", "8l", 0.2373, 0.0118, 0.7028]], "relaxed_in": "r²SCAN", "starting_structure": "a calculated one from the Alexandria database", "slab": {"atoms": 48, "thickness_A": 13.8, "surface_cell": {"a": 5.58, "b": 10.94, "gamma": 90.0}}}, "ground_state": {"method": "r²SCAN", "program": "dft", "energy_above_hull_meV_per_atom": 112, "magnetic_order": "antiferromagnetic", "kind_of_order_is_decided_in_this_method": false}, "notes_on_the_results": {"notes": ["Relaxed in a learned potential, the crystal would itself distort in this face's cell. That may have lowered the surface energy by up to 0.11 J/m², so it isn't given as a value. The slab's free planes may have distorted too, so its other values are less sure.", "The atoms of so soft a crystal can stay where the learned potential left them, with forces under the limit, so the outer atoms' moves are unsure.", "Another cut of this face, which the learned potential puts about as low or lower, wasn't calculated to the end or failed a check.", "The remaining notes are on the crystal's structure and ground state.", "The magnetic order is undecided, since the lowest states are too close to rank with confidence.", "The ground state's Fermi level lies about 0.2 eV below a gap of about 2.8 eV, with 2 holes between them for every 24 atoms."]}, "run_times": {"this_property": ["The learned potential PET-OMat, first guess at the structure, which DFT may not use (24 atoms): 15 s on 4 vCPUs (AMD EPYC).", "The learned potential PET-OMat, screening and relaxations of candidate slabs, 4 runs: from 3.5 min (at most 96 atoms, 1 face) to 12 min (at most 96 atoms, 12 faces) on 16 vCPUs, summing to 26 min.", "r²SCAN relaxation in a fixed cell, 7 runs (spin-polarised, cell with vacuum): from 2.4 min (24 atoms, 42 k-points, 7 steps) to 49 min (72 atoms, 18 k-points, 19 steps) on 16 vCPUs (Intel Xeon), summing to 2.8 h.", "r²SCAN single point, 11 runs (spin-polarised): from 1.7 min (48 atoms, 250 k-points) to 15 min (72 atoms, 36 k-points, cell with vacuum) on 16 vCPUs, summing to 58 min.", "Together these used 67 vCPU-hours.", "These runs were for 6 cuts of its faces together."]}}